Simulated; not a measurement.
{"formula": "Cu9O2(SeO3)4Cl6", "space_group": "C2/m", "property": "band gap and magnetic moments under pressure", "method": {"name": "r²SCAN, from cells of slightly less and more volume with the shape and atoms relaxed, at 0 K", "program": "dft", "known_error": "In our tests of r²SCAN on nine mostly stiff crystals without moments, the gap's dE/d ln V was on average 1.0 eV from the measured one and its dE/dP 7 meV per GPa, though a soft crystal's error per GPa can be many times that, and those tests say nothing of a magnet's slopes."}, "notes": ["The remaining notes are on the crystal's structure and ground state.", "r²SCAN binds monovalent Cu in oxides too weakly against divalent Cu and the metal, by about 0.1 eV for each Cu atom in our test against measurement. So it makes Cu₂O unstable against CuO and Cu, though the real one is stable. r²SCAN binds monovalent Cu in halides too weakly against divalent Cu and the metal, by 0.3 to 0.5 eV for each Cu atom in our tests against measurement. So it makes the real CuCl, CuBr and CuI unstable, and halides with less Cu too stable.", "r²SCAN can choose the wrong magnetic order, or give one to a crystal that really has none."], "caution": "Some of these results are doubtful; see the notes after them.", "structure": {"cell": {"a": 14.98, "b": 6.274, "c": 12.975, "beta": 119.9}, "sites": [["Cu", "2a", 0, 0, 0], ["Cu", "4f", 0.25, 0.25, 0.5], ["Cu", "4i", 0.1169, 0, 0.288], ["Cu", "4i", 0.2143, 0, 0.7639], ["Cu", "4i", 0.3802, 0, 0.4069], ["Se", "4i", 0.2485, 0, 0.1389], ["Se", "4i", 0.4619, 0, 0.7003], ["Cl", "4i", 0.0524, 0, 0.8578], ["Cl", "4i", 0.1316, 0, 0.563], ["Cl", "4i", 0.3481, 0, 0.9473], ["O", "4i", 0.1326, 0, 0.1356], ["O", "4i", 0.2595, 0, 0.4208], ["O", "4i", 0.4837, 0, 0.5825], ["O", "8j", 0.1254, 0.2975, 0.3407], ["O", "8j", 0.187, 0.3064, 0.7554]], "relaxed_in": "r²SCAN", "starting_structure": "a measured one from the Crystallography Open Database"}, "values": {"gap_slope_with_pressure_meV_per_GPa": 46.2, "gap_slope_with_log_volume_eV": -1.46, "least_direct_gap_slope_with_log_volume_eV": -0.8, "log_moment_slope_with_log_volume": -0.02, "hydrostatic_bulk_modulus_GPa": 31.5}, "ground_state": {"method": "r²SCAN", "program": "dft", "energy_above_hull_meV_per_atom": 4, "band_gap_eV": 0.58, "magnetic_order": "antiferromagnetic"}, "notes_on_the_results": {"notes": ["With 2% less and more volume (steps of 0.02 in ln V), and the shape and atoms relaxed, in the same magnetic order, the pressure changes by +0.67 and −0.59 GPa, which is a bulk modulus of 31.5 GPa. Each 1% of volume changes a by 0.45%, b by 0.04% and c by 0.82%, and the angles too.", "The r²SCAN gap changes by +28 meV when squeezed and by −30 meV when stretched, so dE/d ln V is −1.46 eV and dE/dP is 46.2 meV per GPa.", "The least direct gap changes by +17 meV when squeezed and by −15 meV when stretched, so its dE/d ln V is −0.80 eV and its dE/dP is 25.4 meV per GPa.", "The integral of the spin density's size, which is 0.26 μB per atom, changes by +0.02% when squeezed and by −0.04% when stretched, so d ln m/d ln V is −0.02.", "Its elastic constants didn't settle whether the structure is mechanically stable, and these results are for it with its symmetry kept.", "A slope of under 1 eV in the volume is within the method's error, so even its sign is unsure.", "The remaining notes are on the crystal's structure and ground state.", "Without a U, the gap in r²SCAN of a compound with moments on an open d shell can be several times too narrow."]}, "run_times": {"this_property": ["r²SCAN relaxation in a fixed cell, 9 runs (66 atoms, 48 k-points, spin-polarised): from 1.7 min (1 step) to 5.4 min (5 steps) on 16 vCPUs, summing to 33 min.", "r²SCAN single point with band energies, 3 runs (66 atoms, 48 k-points, bands at 39 k-points, spin-polarised): 92 s to 5.1 min each on 16 vCPUs, summing to 8.5 min.", "Together these used 11 vCPU-hours."]}}